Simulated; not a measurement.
{"formula": "Ba4FeRuO8", "space_group": "Cmmm", "property": "surface energy and band edges", "of": {"face": "(0 1 0)", "termination": "Ba2O2, with FeRuO4 at 1.95 Å beneath it as cut"}, "method": {"name": "r²SCAN+U (U = 2.5 eV on Fe) on a slab, with HSE06 for the band edges that are marked so", "program": "dft", "known_error": "Magnets with a gap are untested, and on ten faces of other crystals ionisation energies were on average 0.8 eV too low in r²SCAN and 0.4 eV off in HSE06, and up to 1.7 and 1.1 too low. No slab in those tests had a U."}, "notes": ["The slab was started in the crystal's magnetic order, and no other was tried at the face.", "The moments are sizes, for each element's outermost atoms, however deep those lie. Each is within a sphere whose radius is about 0.4 of its atom's shortest bond, so a change in that bond at the face changes the value by that alone.", "The cut breaks 12.2 Ba–O (2.70 to 2.73 Å) bonds per nm², for the two new faces together.", "With a U, the d or f electrons at a face may have several states, and no other was sought.", "The slab is bare and stoichiometric. A learned potential (PET-OMat) chose its cut and starting positions, from which r²SCAN+U relaxed it, with its middle held. A reconstruction may have been missed.", "The remaining notes are on the crystal's structure and ground state.", "r²SCAN+U can choose the wrong magnetic order, or give one to a crystal that really has none."], "caution": "The crystal's structure or ground state is in some doubt; see the notes after the results.", "values": {"surface_energy_J_per_m2": 0.46, "ionisation_energy_eV": 3.13, "electron_affinity_eV": 1.85, "ionisation_energy_hse06_eV": 3.75, "electron_affinity_hse06_eV": 1.57, "gap_at_face_eV": 1.28, "tensile_surface_stress_averaged_over_directions_N_per_m": 1.3, "outer_atoms_move_out_from_slab_middle_A": {"Ba": -0.01, "O": -0.03}, "moment_within_spheres_of_topmost_atoms_μB": {"Ru": 1.54, "Fe": 3.89}, "their_moment_within_spheres_in_the_crystal_μB": {"Ru": 1.54, "Fe": 3.93}}, "structure": {"cell": {"a": 5.717, "b": 13.232, "c": 5.722}, "sites": [["Ba", "4i", 0, 0.3552, 0], ["Ba", "4j", 0, 0.1434, 0.5], ["Fe", "2a", 0, 0, 0], ["Ru", "2c", 0.5, 0, 0.5], ["O", "4i", 0, 0.1508, 0], ["O", "4j", 0, 0.3494, 0.5], ["O", "8o", 0.2566, 0, 0.258]], "relaxed_in": "r²SCAN+U (U = 2.5 eV on Fe)", "starting_structure": "a guess, made by putting other elements into another crystal's structure, and relaxing or resizing it with learned potentials", "slab": {"atoms": 84, "thickness_A": 19.8, "surface_cell": {"a": 5.72, "b": 11.43, "gamma": 90.0}}}, "ground_state": {"method": "r²SCAN+U", "program": "dft", "energy_above_hull_meV_per_atom": 0, "magnetic_order": "antiferromagnetic"}, "notes_on_the_results": {"notes": ["The remaining notes are on the crystal's structure and ground state.", "In its magnetic order, a distortion shifts atoms by up to 0.03 Å, which is averaged out in the structure that is given.", "The crystal has moments on Ru, which has no U, and in our tests on such compounds the gap in r²SCAN+U was typically a third of HSE06's.", "The ground state leaves out spin–orbit coupling, which is strong on Ru, and can change or remove the moments, and with them the order and any gap."]}, "run_times": {"this_property": ["The learned potential PET-OMat, first guess at the structure, which DFT may not use (28 atoms): 14 s on 4 vCPUs (AMD EPYC).", "The learned potential PET-OMat, screening and relaxations of candidate slabs, 2 runs: 3.2 min (at most 96 atoms, 7 faces) and 3.4 min (at most 200 atoms, 6 faces) on 16 vCPUs (AMD EPYC).", "r²SCAN+U relaxation in a fixed cell, 2 runs (6 k-points, spin-polarised, cell with vacuum): 92 s (56 atoms, 5 steps) and 2.4 min (84 atoms, 2 steps) on 16 vCPUs (Intel Xeon).", "r²SCAN+U single point, 4 runs (spin-polarised): from 19 s (28 atoms, 32 k-points) to 71 s (56 atoms, 8 k-points, cell with vacuum) on 16 vCPUs, summing to 3.0 min.", "r²SCAN+U single point with band energies (84 atoms, 8 k-points, bands at 18 k-points, spin-polarised, cell with vacuum): 5.5 min on 16 vCPUs (Intel Xeon).", "r²SCAN+U single point with band energies (28 atoms, 18 k-points, bands at 1 k-point, spin-polarised): 26 s on 4 vCPUs (AMD EPYC).", "HSE06 single point with band energies (28 atoms, 18 k-points, bands at 7 k-points, spin-polarised): 79 s on 16 vCPUs (AMD EPYC).", "HSE06 single point (56 atoms, 6 k-points, spin-polarised, cell with vacuum): 6.8 min on 16 vCPUs (Intel Xeon).", "Together these used 7.3 vCPU-hours."]}}